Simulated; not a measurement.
{"compound": "CdI2", "formula": "CdI2", "g_per_mol": 366.2, "ligands_with_charges_guessed_from_their_bond_lengths": {"I": "[I-]"}, "crystal": "The start is a measured structure (Gulzari et al., 1971, Acta Crystallographica B (24,1968-38,1982) 27 2293; COD 2106203). As it's used here, it's in P3m1 and is made of endless layers, with 7 CdI2 in a primitive cell.", "method": "Plane-wave PAW DFT in VASP 6.6.1, at 520 eV, without spin–orbit coupling. rev-vdW-DF2 relaxed the crystal, with its cell and in its starting symmetry unless a mode at Γ proved clearly unstable, and the free molecule. r²SCAN-D4, r²SCAN+rVV10 and, in all but the dearest crystals, PBE0-D4 are single points on those structures. The compound is taken to stay this crystal and to evaporate whole: melting, other crystal forms, the loss of a ligand and decomposition weren't calculated, so a value doesn't show that it can be sublimed. Each molecule is in a cube that keeps it over 9 Å from its images, with a dipole correction. The crystal's k-mesh is 4×4×1 for its energies, in a primitive cell of 4.3×4.3×47.8 Å. PBE0's exact exchange is cut off at 7 Å in both phases. No other size of molecule was tried in the vapour. Every method shares rev-vdW-DF2's harmonic vibrations. The crystal has no thermal expansion or disorder, which overstates the entropy of sublimation and the pressure. The gas is ideal, with one conformer and any mirror image. Above its melting point the real pressure is the liquid's, which is lower. The vibrations come from finite differences, of 0.007 Å in the gas and 0.015 Å in the crystal, in a cell of 189 atoms at one k-point, with Phonopy and no dipole–dipole correction. Imaginary modes count as real, and none as under 8 cm⁻¹.", "known_errors": ["In a check against measurements, rev-vdW-DF2 met our marks for enthalpies and temperatures, but missed our mark for changes between like compounds. They're mostly halides, carbonyls, cyclopentadienyls and β-diketonates, with no amide or alkoxide. Some vibrations, single points and gases' shapes were redone after its first scores.", "On 69 measured crystals the enthalpy's mean error was 13% in rev-vdW-DF2, 13% in r²SCAN-D4, 19% in r²SCAN+rVV10 and 11% in PBE0-D4, with biases of +8%, +3%, +17% and +3%. Part of that is the measurements', as two of one compound differ by 13% on average, in the 39 that have several. In rev-vdW-DF2 the change between 92 like pairs was off by 14 kJ/mol (81% of its mean size), with the right sign in 40 of the 53 changes of 10 kJ/mol or more.", "On 29, the kelvins at which a measured pressure is reached were off by 8%, 12%, 8% and 12%, in that order of methods, and the pressures by a mean 1.0, 1.6, 1.0 and 1.7 powers of ten. For the 16 metal-organics, hypothetical packings included, log10 of the calculated pressure over the measured one averaged +1.2, +1.9, +0.1 and +2.4, and 9 M(acac)3's entropies of sublimation were 12 to 20% too high, which r²SCAN+rVV10's high enthalpies offset.", "Hypothetical packings were off by 24% in 25 enthalpies and 15% in 6 temperatures, in rev-vdW-DF2. The worst temperature, ZrBr4's, was off by -44%.", "A second DFT program, our DFT code, repeated 44 early crystals' static energies on the same structures. It differed by a mean 1.5% in r²SCAN+rVV10, but was always lower in rev-vdW-DF2: by 4 to 7% for compounds with carbon, and by up to 18% for halides.", "In small crystals, 680 eV (six tested) or finer grids (five) moved the static energies by 0.6% at most. Another 3 Å on the least vacuum and the mesh's least repeat (eleven) moved them by up to 0.3%, or 2% in SbI3. A larger cell for the vibrations moved six crystals' entropies by up to 1.6%, and their lowest optical modes by up to 7%, but in 39 whose first cell had forces of over 0.04 eV/Å it moved the entropy by up to 6%, and in 17 of those a low mode by 10 to 58%. ", "For a random 30 early molecules of over 35 atoms, a longer search of the gas's shapes, from another seed, gained at most 0.6 kJ/mol (0.3% of the static energy). "], "spin": {"net_unpaired_electrons": "0", "about": "No other spin of the crystal's own molecule was calculated."}, "sublimation": [{"change": "CdI2, crystal → CdI2, gas", "static_energy_kJ_per_mol": {"rev-vdW-DF2": 137.7, "r²SCAN-D4": 140.9, "r²SCAN+rVV10": 154.3, "PBE0-D4": 161.4, "range": "23.7 kJ/mol, 16% of their mean size"}, "enthalpy_at_298_K_kJ_per_mol": {"rev-vdW-DF2": 134.1, "r²SCAN-D4": 137.3, "r²SCAN+rVV10": 150.7, "PBE0-D4": 157.8, "range": "23.7 kJ/mol, 16% of their mean size"}, "entropy_at_298_K_and_1_bar_J_per_mol_K": 166, "zero_point_change_kJ_per_mol": -1.0}, {"change": "2 CdI2, crystal → Cd2I4 (the dimer), gas", "static_energy_kJ_per_mol": {"rev-vdW-DF2": 201.7, "r²SCAN-D4": 196.6, "r²SCAN+rVV10": 218.9, "PBE0-D4": 236.8, "range": "40.2 kJ/mol, 19% of their mean size"}, "enthalpy_at_298_K_kJ_per_mol": {"rev-vdW-DF2": 196.9, "r²SCAN-D4": 191.8, "r²SCAN+rVV10": 214.1, "PBE0-D4": 232.0, "range": "40.2 kJ/mol, 19% of their mean size"}, "entropy_at_298_K_and_1_bar_J_per_mol_K": 224, "zero_point_change_kJ_per_mol": -1.3}], "vapour_pressure_over_the_crystal": {"°C": [25, 300, 350, 400], "log10_Pa": {"rev-vdW-DF2": [-9.8, 1.3, 2.3, 3.1], "r²SCAN-D4": [-10.4, 1.0, 2.0, 2.8], "r²SCAN+rVV10": [-12.7, -0.2, 0.9, 1.8], "PBE0-D4": [-14.0, -0.8, 0.3, 1.2], "range": [4.2, 2.1, 2.0, 1.9]}, "K_at_which_it_is_133_Pa_(1_Torr)": {"rev-vdW-DF2": 615, "r²SCAN-D4": 630, "r²SCAN+rVV10": 694, "PBE0-D4": 728, "range": "113 K, 17% of their mean size"}, "share_of_the_molecules_there": {"CdI2": {"rev-vdW-DF2": 1.0, "r²SCAN-D4": 0.97, "r²SCAN+rVV10": 0.98, "PBE0-D4": 1.0}, "Cd2I4 (the dimer)": {"rev-vdW-DF2": 0.0049, "r²SCAN-D4": 0.031, "r²SCAN+rVV10": 0.017, "PBE0-D4": 0.0048}}}, "parts_of_the_first_static_energy_kJ_per_mol": {"the_D4_term_of_r²SCAN-D4": 32.9, "the_D4_term_of_PBE0-D4": 88.1}, "in_rev-vdW-DF2": {"crystal": {"density_g_per_cm3": 5.592, "lowest_optical_modes_at_Γ_cm-1": "7 7 7 7 13 13 13 13 13 13 16 16", "space_group": "P3m1", "hall_symbol": "P 3 -2\"", "cell_Å_and_degrees": [4.286, 4.286, 47.84, 90.0, 90.0, 120.0], "fractional_sites": "I 0.3333 0.6667 0.7139; I 0.6667 0.3333 0.7860; I 0.0000 0.0000 0.5711; I 0.6667 0.3333 0.6432; I 0.3333 0.6667 0.2854; I 0.6667 0.3333 0.3575; I 0.6667 0.3333 0.2146; I 0.0000 0.0000 0.1425; I 0.0000 0.0000 0.4283; I 0.6667 0.3333 0.5004; I 0.6667 0.3333 0.0718; I 0.0000 0.0000 0.9997; I 0.0000 0.0000 0.8568; I 0.6667 0.3333 0.9289; Cd 0.0000 0.0000 0.7500; Cd 0.3333 0.6667 0.6072; Cd 0.0000 0.0000 0.3214; Cd 0.3333 0.6667 0.1785; Cd 0.3333 0.6667 0.4643; Cd 0.3333 0.6667 0.0357; Cd 0.3333 0.6667 0.8928"}, "gas": {"CdI2": {"search": "The learned potential OrbMol-v2 relaxed 16 shaken starts, with its groups turned and its ligands swung about the metal. DFT relaxed the shape that it has in the crystal's start, and the potential's lowest. They ended within 0.3 kJ/mol.", "net_unpaired_electrons": 0, "ligand_atoms_at_bonding_distance": "Cd has 2 I", "dipole_D": 0.0, "symmetry_within_0.3_Å": {"symmetry_number": 2}, "lowest_modes_cm-1": "49 49 142 255", "structure_Å": "I -1.506 -1.424 -1.564; I 1.506 1.424 1.565; Cd 0.000 0.000 0.000"}, "Cd2I4 (the dimer)": {"search": "The learned potential OrbMol-v2 relaxed 24 shaken starts, with its groups turned and its ligands swung about the metal. DFT relaxed the shape that it has in the crystal's start, and the potential's lowest. They ended within 0.3 kJ/mol.", "net_unpaired_electrons": 0, "ligand_atoms_at_bonding_distance": "Cd has 3 I (×2)", "dipole_D": 0.0, "symmetry_within_0.3_Å": {"symmetry_number": 4}, "lowest_modes_cm-1": "9 25 25 44 47 54 107 108 123 144 207 215", "structure_Å": "I 1.600 1.193 -0.672; I 2.917 -2.781 2.010; I -2.917 2.781 -2.010; I -1.600 -1.193 0.672; Cd -1.216 1.159 -0.838; Cd 1.216 -1.159 0.838"}}}, "run_times": ["rev-vdW-DF2 relaxation of a crystal and its cell in VASP (21 atoms): 200 s on 16 vCPUs (Intel Xeon).", "rev-vdW-DF2 force constants of a crystal by finite differences in VASP, 11 runs (189 atoms): 23,148 to 49,782 s each on 16 vCPUs (AMD EPYC, Intel Xeon).", "phonons and free energies from the force constants, in Phonopy, 2 runs (21 atoms): 3 s each on 4 vCPUs (AMD EPYC).", "single points on a crystal, up to r²SCAN+rVV10, in VASP (21 atoms): 256 s on 16 vCPUs (AMD EPYC).", "single points on a crystal, up to PBE0, in VASP (21 atoms): 2,708 s on 16 vCPUs (AMD EPYC).", "force constants in VASP, with no result as it passed its time limit: 54,004 s on 16 vCPUs (Intel Xeon).", "rev-vdW-DF2 force constants of a crystal by finite differences in VASP (189 atoms): 30,387 s on 32 vCPUs (AMD EPYC).", "a search of a molecule's shapes, with the learned potential OrbMol-v2, 2 runs (3 to 6 atoms): 12 to 17 s each on 8 vCPUs (Intel Xeon).", "rev-vdW-DF2 relaxation of a molecule in VASP, 4 runs (3 to 6 atoms): 78 to 1,145 s each on 16 vCPUs (AMD EPYC).", "rev-vdW-DF2 force constants of a molecule by finite differences in VASP, 2 runs (3 to 6 atoms): 813 to 869 s each on 16 vCPUs (AMD EPYC).", "single points on a molecule, up to r²SCAN+rVV10, in VASP, 2 runs (3 to 6 atoms): 155 to 235 s each on 16 vCPUs (AMD EPYC).", "single points on a molecule, up to PBE0, in VASP, 2 runs (3 to 6 atoms): 70 to 78 s each on 16 vCPUs (AMD EPYC)."]}